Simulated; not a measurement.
{"formula": "Ti2VO3(PO4)", "space_group": "P1", "property": "infrared spectrum", "method": {"name": "r²SCAN+U (U = 1.4 eV on Ti and 1 eV on V), from the harmonic vibrations at Γ and the Born charges, with those charges from Berry phases, and with the electronic permittivity in HSE06", "program": "dft", "known_error": "In our tests of r²SCAN on 200 measured infrared and Raman lines of 41 crystals, half of the frequencies were within 1.6% and nine in ten within 7%, soft ones worst, but no intensity was compared with a measurement; none of those tests was on a magnet."}, "notes": ["In our tests HSE06's electronic permittivity was 5% below the measured one in MnO, and 7 to 25% below PBEsol+U's in four oxides.", "By symmetry, the optical modes are 30A, seen in both Raman and infrared spectra.", "Only a few kinds of bond are examined in naming a mode's motion, so it may also stretch others.", "The lines are at their harmonic, transverse frequencies. Stability away from Γ wasn't calculated. Intensities are areas, averaged over directions and for a mole of the formula as it's written. A relative one has the largest as 100. Only the main shares of the kinetic energy are given.", "The remaining notes are on the crystal's structure and ground state.", "In our tests on oxides, the gap in r²SCAN with a U missed measured ones by 0.5 eV on average, and was about as often too wide as too narrow.", "r²SCAN+U can choose the wrong magnetic order, or give one to a crystal that really has none.", "With a U, an order of the d orbitals can distort a crystal far more than it really does."], "caution": "Some of these results are doubtful; see the notes after them.", "values": {"infrared_active_lines": 30, "strongest_line_cm-1": 627, "its_intensity_km_per_mol": 1523, "total_intensity_km_per_mol": 12105, "highest_polar_longitudinal_frequency_cm-1": 1178, "lines": [{"frequency_cm-1": 108, "symmetry": "A", "relative_intensity": 4, "raman_active": true, "kinetic_energy": "O 70%, Ti 21%"}, {"frequency_cm-1": 149, "symmetry": "A", "relative_intensity": 3, "raman_active": true, "kinetic_energy": "O 58%, Ti 28%"}, {"frequency_cm-1": 175, "symmetry": "A", "relative_intensity": 8, "raman_active": true, "kinetic_energy": "O 71%, Ti 22%"}, {"frequency_cm-1": 185, "symmetry": "A", "relative_intensity": 1, "raman_active": true, "kinetic_energy": "V 45%, O 34%, Ti 18%"}, {"frequency_cm-1": 195, "symmetry": "A", "relative_intensity": 0, "raman_active": true, "kinetic_energy": "Ti 39%, V 33%, O 22%"}, {"frequency_cm-1": 218, "symmetry": "A", "relative_intensity": 0, "raman_active": true, "kinetic_energy": "O 71%, Ti 15%"}, {"frequency_cm-1": 238, "symmetry": "A", "relative_intensity": 4, "raman_active": true, "kinetic_energy": "O 50%, Ti 33%"}, {"frequency_cm-1": 244, "symmetry": "A", "relative_intensity": 2, "raman_active": true, "kinetic_energy": "O 41%, Ti 29%, V 28%"}, {"frequency_cm-1": 265, "symmetry": "A", "relative_intensity": 33, "raman_active": true, "kinetic_energy": "O 56%, V 21%, Ti 19%"}, {"frequency_cm-1": 280, "symmetry": "A", "relative_intensity": 6, "raman_active": true, "kinetic_energy": "O 75%, Ti 17%"}, {"frequency_cm-1": 303, "symmetry": "A", "relative_intensity": 19, "raman_active": true, "kinetic_energy": "O 57%, V 26%"}, {"frequency_cm-1": 325, "symmetry": "A", "relative_intensity": 34, "raman_active": true, "kinetic_energy": "O 73%, Ti 26%"}, {"frequency_cm-1": 363, "symmetry": "A", "relative_intensity": 18, "raman_active": true, "kinetic_energy": "O 49%, Ti 40%"}, {"frequency_cm-1": 372, "symmetry": "A", "relative_intensity": 12, "raman_active": true, "kinetic_energy": "Ti 38%, O 34%, V 28%"}, {"frequency_cm-1": 387, "symmetry": "A", "relative_intensity": 18, "raman_active": true, "kinetic_energy": "O 71%, Ti 20%"}, {"frequency_cm-1": 418, "symmetry": "A", "relative_intensity": 4, "raman_active": true, "kinetic_energy": "O 94%", "motion": "bends PO₄ groups"}, {"frequency_cm-1": 427, "symmetry": "A", "relative_intensity": 14, "raman_active": true, "kinetic_energy": "O 90%"}, {"frequency_cm-1": 442, "symmetry": "A", "relative_intensity": 23, "raman_active": true, "kinetic_energy": "O 90%"}, {"frequency_cm-1": 497, "symmetry": "A", "relative_intensity": 57, "raman_active": true, "kinetic_energy": "O 75%, Ti 23%", "motion": "stretches Ti–O"}, {"frequency_cm-1": 514, "symmetry": "A", "relative_intensity": 14, "raman_active": true, "kinetic_energy": "O 79%, Ti 18%"}, {"frequency_cm-1": 550, "symmetry": "A", "relative_intensity": 3, "raman_active": true, "kinetic_energy": "O 71%, P 26%", "motion": "bends PO₄ groups"}, {"frequency_cm-1": 554, "symmetry": "A", "relative_intensity": 23, "raman_active": true, "kinetic_energy": "O 73%, P 24%", "motion": "bends PO₄ groups"}, {"frequency_cm-1": 627, "symmetry": "A", "relative_intensity": 100, "raman_active": true, "kinetic_energy": "O 69%, Ti 20%", "motion": "stretches Ti–O"}, {"frequency_cm-1": 648, "symmetry": "A", "relative_intensity": 57, "raman_active": true, "kinetic_energy": "O 62%, P 22%, Ti 17%", "motion": "bends PO₄ groups"}, {"frequency_cm-1": 690, "symmetry": "A", "relative_intensity": 94, "raman_active": true, "kinetic_energy": "O 74%, Ti 26%", "motion": "stretches Ti–O"}, {"frequency_cm-1": 747, "symmetry": "A", "relative_intensity": 10, "raman_active": true, "kinetic_energy": "O 95%", "motion": "stretches Ti–O"}, {"frequency_cm-1": 919, "symmetry": "A", "relative_intensity": 45, "raman_active": true, "kinetic_energy": "O 66%, P 33%", "motion": "stretches P–O antisymmetrically"}, {"frequency_cm-1": 983, "symmetry": "A", "relative_intensity": 37, "raman_active": true, "kinetic_energy": "O 77%, P 23%", "motion": "stretches P–O"}, {"frequency_cm-1": 1044, "symmetry": "A", "relative_intensity": 53, "raman_active": true, "kinetic_energy": "O 65%, P 34%", "motion": "stretches P–O antisymmetrically"}, {"frequency_cm-1": 1093, "symmetry": "A", "relative_intensity": 97, "raman_active": true, "kinetic_energy": "O 73%, P 27%", "motion": "stretches P–O antisymmetrically"}]}, "structure": {"cell": {"a": 4.878, "b": 5.327, "c": 5.385, "alpha": 106.62, "beta": 97.4, "gamma": 97.36}, "sites": [["Ti", "1a", 0, 0, 0], ["Ti", "1a", 0.392, 0.568, 0.9552], ["V", "1a", 0.4057, 0.9381, 0.572], ["P", "1a", 0.8146, 0.476, 0.4774], ["O", "1a", 0.0729, 0.675, 0.6699], ["O", "1a", 0.2, 0.8309, 0.1857], ["O", "1a", 0.214, 0.2047, 0.8417], ["O", "1a", 0.6297, 0.6276, 0.3385], ["O", "1a", 0.6302, 0.8616, 0.8862], ["O", "1a", 0.6463, 0.3296, 0.6298], ["O", "1a", 0.9483, 0.289, 0.2767]], "relaxed_in": "r²SCAN+U (U = 1.4 eV on Ti and 1 eV on V)", "starting_structure": "a calculated one from the Open Quantum Materials Database"}, "ground_state": {"method": "r²SCAN+U", "program": "dft", "energy_above_hull_meV_per_atom": 57, "magnetic_order": "antiferromagnetic"}, "notes_on_the_results": {"notes": ["The second strongest line, at 1093 cm⁻¹, is 97% as strong as the strongest, so a small error could make them change places.", "The Born charges, as means over directions and each element's atoms, are 4.45 for Ti, 1.88 for V, 4.16 for P and −2.14 for O. A line's dipole needn't follow from the mean Born charges, since their principal values run from 2.94 to 5.67 for Ti, from 1.50 to 2.15 for V and from −4.60 to −0.85 for O.", "The remaining notes are on the crystal's structure and ground state.", "The crystal's relaxation began in space group Cm with 11 atoms in the primitive cell, and didn't keep that symmetry."]}, "run_times": {"this_property": ["r²SCAN+U finite-difference Γ-point phonons with their ground state (22 atoms, 100 k-points, spin-polarised): 25 min on 16 vCPUs (AMD EPYC).", "r²SCAN+U single point with Berry-phase polarisation, 67 runs (22 atoms, 240 k-points, spin-polarised): 36 to 77 s each on 16 vCPUs (AMD EPYC), summing to 55 min.", "HSE06 single point (22 atoms, 32 k-points, spin-polarised): 5.3 min on 16 vCPUs (AMD EPYC).", "HSE06 DFPT permittivity and Born charges with their ground state (22 atoms, 32 k-points, further k-points of its own for the field's response, spin-polarised): 5.4 min on 32 vCPUs (AMD EPYC).", "Together these used 26 vCPU-hours."]}}